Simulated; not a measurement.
{"formula": "YZr5In6", "space_group": "Immm", "property": "Bader charges", "method": {"name": "r²SCAN, with Bader's analysis of the density", "program": "our DFT code", "known_error": "In our tests on over 100 crystals, our DFT code's and VASP's mean charges of an element differed by 0.01 e in the median, and by about 0.3 e at most, in perchlorates, where our DFT code's match a calculation with all the electrons."}, "notes": ["Sites are numbered by element in the order of the structure's list, and are given only where an element's atoms differ by 0.05 e or more.", "A Bader charge is not an oxidation state: in a salt it's usually smaller, and in an alloy it also counts how the atoms share the space.", "Our own script averages the atoms' charges, and gives any maximum of the density on a bond between two like atoms of a non-metal or metalloid to those atoms.", "Electrons between the atoms, as in an electride, count as an atom's unless the density has a maximum there."], "caution": "The crystal's structure or ground state is in some doubt; see the notes after the results.", "values": {"mean_charges_e": {"Y": 1.33, "Zr": 0.85, "In": -0.93}, "charges_of_unlike_sites_e": {"Zr1": 0.9, "Zr2": 0.87, "Zr3": 0.82, "In1": -0.98, "In2": -0.91}, "mean_basin_volumes_Å3": {"Y": 16.7, "Zr": 18.9, "In": 26.6}}, "structure": {"cell": {"a": 4.51, "b": 8.899, "c": 13.506}, "sites": [["Y", "2a", 0, 0, 0], ["Zr", "2d", 0.5, 0, 0.5], ["Zr", "4i", 0, 0, 0.3342], ["Zr", "4j", 0.5, 0, 0.1722], ["In", "4h", 0, 0.2465, 0.5], ["In", "8l", 0, 0.2517, 0.168]], "relaxed_in": "r²SCAN", "starting_structure": "a calculated one from the Alexandria database"}, "ground_state": {"method": "r²SCAN", "program": "our DFT code", "energy_above_hull_meV_per_atom": 32, "magnetic_order": "ferromagnetic", "kind_of_order_is_decided_in_this_method": false}, "notes_on_the_results": {"notes": ["The remaining notes are on the crystal's structure and ground state.", "The magnetic order is undecided, since the lowest states are too close to rank with confidence. DFT often gives a metal weak moments that the real one lacks, so this one's may not be real."]}, "run_times": {"this_property": ["Our DFT code, r²SCAN single point with Bader charges (12 atoms, 576 k-points, spin-polarised): 79 s on 16 vCPUs (Intel Xeon)."]}}